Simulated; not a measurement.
{"formula": "Pd6PtAg", "space_group": "Fm-3m", "property": "optical response and colour of a metal", "method": {"name": "r²SCAN", "program": "dft", "known_error": "In our tests on 21 metals, its reflectance near 633 nm missed the measured one by 4 percentage points in the median, but by 19 to 28 in copper, TiN and AuAl₂, and in an earlier test by 38 in VN."}, "notes": ["The spectrum is that of independent particles, without local fields or spin–orbit coupling. The free electrons' damping isn't calculated, but taken as 0.1 eV. The transitions between bands are smeared by 0.1 eV, and their lifetimes, which would smooth peaks and dips, are left out.", "A reflectance is a flat surface's at normal incidence, and the colour is that of its mirror reflection in daylight. They and ε are means over polarisations. The film is free-standing and has that mean ε, and the sunlight is AM1.5G. The sphere is far smaller than the wavelength, and a value for a range is a mean over photon energy.", "These are the figures of the magnetic order that is given, and can change much with that order. The plasma energy and colour can be far off if the moments are false.", "The lowest plasmon is taken as the first energy at which ε₁ rises through zero with an ε₂ under 2, or under 5 if that zero is sharp. The strongest peak of energy loss can lie far higher. Over 8 eV ε₁ often grazes zero, so the plasmon can be many eV wide, and another zero could have counted. Its energy hasn't been tested against measurement."], "caution": "The crystal's structure or ground state is in some doubt; see the notes after the results.", "values": {"unscreened_plasma_energy_of_free_electrons_eV": 6.0, "lowest_plasmon_eV": 23.52, "interband_onset_eV": null, "reflectance_percent": {"450 nm": 66, "550 nm": 68, "633 nm": 71, "650 nm": 72}, "permittivity_at_633_nm": {"ε1": -14, "ε2": 16}, "interband_ε2": {"0.5 eV": 95, "0.75 eV": 56, "1 eV": 36, "1.25 eV": 30, "1.5 eV": 22, "2 eV": 15, "3 eV": 8.9, "5 eV": 5.0}, "plasmonic_quality_−ε1/ε2_at_633_nm": 0.9, "colour_CIELAB": {"L*": 86, "a*": 1, "b*": 3, "C*": 3}, "sunlight_absorbed_by_an_opaque_piece_percent": 24, "daylight_through_a_10_nm_film_percent": 25, "absorption_of_a_small_sphere_in_water_um2_per_um3": {"400 to 700 nm": 17, "700 to 1350 nm": 2.8}, "mean_interband_ε2_from_800_to_2500_nm": 43}, "structure": {"cell": {"a": 7.869}, "sites": [["Pd", "24d", 0, 0.25, 0.25], ["Pt", "4a", 0, 0, 0], ["Ag", "4b", 0.5, 0.5, 0.5]], "relaxed_in": "r²SCAN", "starting_structure": "a guess, made by putting other elements into another crystal's structure, and relaxing or resizing it with learned potentials"}, "ground_state": {"method": "r²SCAN", "program": "dft", "energy_above_hull_meV_per_atom": 0, "magnetic_order": "ferromagnetic", "kind_of_order_is_decided_in_this_method": false}, "notes_on_the_results": {"notes": ["The DFT code chose how many empty bands to sum for the spectrum, and its ε₁ includes the higher ones' part at each photon energy. The spectrum's run starts from the saved density of an earlier SCF, which was checked to have the ground state's energy and moments. That SCF may have taken several tries, with other starts or solvers. Those count in the run's time, but not in its input, iterations or warnings.", "The mean ε₁ first rises through zero at 7.50 eV, but with an ε₂ of 2.1 that is too damped to count as a plasmon. With such a loss a zero counts only if its width is under a fifth of its energy, and this one's width is 3.93 eV. The lowest zero that is sharp, or has little loss, is the plasmon at 23.52 eV.", "The mean ε₂ of the transitions between bands is already over 1 at 0.3 eV, the lowest energy that is looked at, so no onset is given. A clear window, in which it stays under 1 just above the plasmon, is looked for only where the plasmon lies under 5 eV.", "The absorption of a small sphere of it in water has no strong, clear peak between 0.5 and 5 eV, but rises to 100 μm² per μm³ by 5 eV. The sphere's plasmon needs ε₁ near −3.5 and a small ε₂.", "ε₁ only grazes zero at the plasmon of 23.52 eV, so a small change in ε₁ would remove that crossing. From 22.51 eV, where it turns negative, up to the plasmon, it stays within 0.04 of zero. At energies just above the plasmon it stays under 0.04, and it turns negative again at 23.86 eV. It then stays negative to the spectrum's end, at 24.00 eV.", "The remaining notes are on the crystal's structure and ground state.", "The magnetic order is undecided, since the lowest states are too close to rank with confidence. DFT often gives a metal weak moments that the real one lacks, so this one's may not be real."]}, "run_times": {"this_property": ["r²SCAN single point with independent-particle optics (8 atoms, 9×9×9 k-mesh, k·p interpolation between the k-points, spin-polarised): 16 min on 16 vCPUs (Intel Xeon)."]}}